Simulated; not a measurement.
{"material": "P6/mmm YSi₂(10-11) on Fm-3m YH₂(111)", "family": "joints between two conductors", "design": {"substrate": "YH2", "film": "YSi2 P6/mmm", "fit": 1}, "method": "One abrupt interface between two stoichiometric slabs in vacuum, at 0 K, with the film strained to the substrate. Indices are on the axes of each space group's standard setting. Each crystal was relaxed beforehand in r²SCAN+rVV10 in VASP. The learned potential PET-MAD ranked its faces and endings, and with D3 chose the arrangement, and but for magnetic metals and some other magnets set the film's thinning and inner displacements and each slab's far face, which DFT holds as they are. r²SCAN+rVV10 in our DFT code (PAW, 480 eV, dipole correction) relaxed up to 6 Å on each side of the interface, and the same atoms of each slab alone, for up to three pairs of endings. The values are those of the pair with the highest work of separation less the cost of its two cuts, which is the potential's less what the bare slabs gain in DFT.", "check_against_measurements": {"summary": "The works were compared with published values for 30 pairs. The 6 pairs of solid elements, whose values rest on estimated surface energies, were 0.27 J/m² off (root mean square), but the 24 of a metal on a carbide, nitride or boride, mostly measured as liquid drops and then raised by 28% (the median by which the solid metals' calculated surface energies exceed their liquids' measured surface tensions), were 1.3 J/m² too high on average, and their differences hardly beat predicting none (1.15 against 1.26 J/m²). The work functions of 41 faces, nearly all of elements, were 0.31 eV off, and 0.11 eV too low on average. Works between other compounds, and the distance, are unchecked. About a fifth of the library was added after this comparison: most of its magnets, ordered alloys and semimetals, every crystal of over 24 atoms, and those with Pr, Nd or a noble gas.", "properties": {"work of separation": {"bar": "missed, with an error in a change of 1.18 J/m², against a bar of 0.45 and 1.44 for predicting no change", "least_change_taken_as_resolved": "1.45 J/m²"}, "contact potential": {"bar": "missed, with an error in a change of 0.41 eV, against a bar of 0.30 and 0.82 for predicting no change", "least_change_taken_as_resolved": "0.45 eV"}}}, "warnings": ["Nothing tests how far the two crystals would react in time, or whether this interface could be grown. Other faces, endings or oxygen contents can give very different values."], "caution": "Some of these results are doubtful; see the notes after them.", "substrate": {"formula": "YH2", "space_group": "Fm-3m", "lattice_lengths_A": [5.192, 5.192, 5.192], "face": "(111)", "cells_in_the_ending": 1, "outer_planes_before_relaxing": "H, Y at 0.7 Å, H at 1.5 Å, H at 3.0 Å", "on_the_relaxed_bare_face": "each element's outermost atom lies at a depth of 0.0 Å for H and 0.9 Å for Y", "bare_work_function_eV": 2.91}, "film": {"formula": "YSi2", "space_group": "P6/mmm", "lattice_lengths_A": [4.067, 4.067, 3.975], "face": "(10-11)", "cells_in_the_ending": 1, "outer_planes_before_relaxing": "Si, Y at 0.4 Å, Si at 0.9 Å, Si at 2.6 Å", "on_the_relaxed_bare_face": "each element's outermost atom lies at a depth of 0.0 Å for Si and 0.6 Å for Y", "note": "The lattice lengths are the unstrained crystal's, and the bare levels the strained film's.", "bare_work_function_eV": 4.08}, "fit": "6 cells of YSi₂(10-11) on 12 of YH₂(111), with [10-1-2] along [01-1], in 140.1 Å² and 234 atoms; the film is strained by +4.2% and +3.7% in the plane and −2.6% along its normal", "values": {"work_of_separation_J_per_m2": 1.4, "shortest_distance_across_A": 2.11, "contact_potential_eV": 1.17}, "standard_errors": {}, "definitions": {"work_of_separation_J_per_m2": "The energy to part the interface into two relaxed slabs, with the film still strained.", "shortest_distance_across_A": "The shortest distance between an atom of the substrate and one of the film.", "contact_potential_eV": "The film's work function less the substrate's, on the bare faces that join."}, "search": ["the learned potential PET-MAD, with D3's dispersion, relaxed 32 placings, and has a work of separation of 1.66 J/m² for this one", "YH₂ ends, before relaxing and in one cell of its face, in H, Y at 0.7 Å, H at 1.5 Å, H at 3.0 Å", "YSi₂ ends, before relaxing and in one cell of its face, in Si, Y at 0.4 Å, Si at 0.9 Å, Si at 2.6 Å"], "other_endings": [], "bonding": "shortest distance across 2.11 Å (Y–H, the film's atom first); contacts within 1.17 times their covalent radii and 0.7 Å of both atoms' shortest: Y–H 4.3 per nm² at 2.11–2.38 Å, Si–Y 17.1 per nm² at 2.83–3.48 Å", "structure": {"cell_A": [[-5.507, -9.538, 0.0], [11.013, -6.358, 0.0], [0.0, 0.0, 38.4]], "symbols": "H Y H H Y H H Y H H Y H H Y H H Y H H Y H H Y H H Y H H Y H H Y H H Y H H Y H H Y H H Y H H Y H H Y H H Y H H Y H H Y H H Y H H Y H H Y H H Y H H Y H H Y H H Y H H Y H H Y H H Y H H Y H H Y H H Y H H Y H H Y H H Y H H Y H H Y H H Y H H Y H H Y H H Y H H Y H H Y H H Y H H Y H H Y H H Y H Si Y Si Si Y Si Si Y Si Si Y Si Si Y Si Si Y Si Si Y Si Si Y Si Si Y Si Si Y Si Si Y Si Si Y Si Si Y Si Si Y Si Si Y Si Si Y Si Si Y Si Si Y Si Si Y Si Si Y Si Si Y Si Si Y Si Si Y Si Si Y Si Si Y Si Si Y Si Si Y Si Si Y Si Si Y Si Si Y Si", "substrate_atoms": 144, "positions_from_the_learned_potential_A": [[-1.84, -7.42, 7.45], [-1.84, -9.54, 8.38], [-0.01, -8.48, 9.06], [-1.84, -9.54, 10.58], [-0.01, -8.48, 11.35], [-1.84, -7.42, 12.09], [0.01, -8.48, 13.61], [-1.82, -7.42, 14.33], [-1.82, -9.5, 15.14], [-1.76, -7.41, 16.6], [-1.83, -9.55, 17.48], [0.07, -8.33, 18.15], [7.33, -10.59, 7.45], [7.33, -12.72, 8.38], [-1.85, -5.3, 9.06], [7.33, -12.72, 10.58], [-1.84, -5.3, 11.35], [7.33, -10.6, 12.09], [-1.82, -5.3, 13.6], [7.37, -10.61, 14.32], [7.32, -12.75, 15.0], [7.37, -10.7, 16.55], [7.27, -12.84, 17.17], [-2.11, -5.44, 18.17], [3.66, -10.59, 7.45], [3.66, -12.72, 8.38], [5.49, -11.66, 9.06], [3.66, -12.72, 10.58], [5.5, -11.66, 11.35], [3.66, -10.6, 12.09], [5.51, -11.66, 13.59], [3.67, -10.6, 14.32], [3.66, -12.72, 15.13], [3.78, -10.52, 16.43], [3.7, -12.69, 17.49], [5.59, -11.67, 17.78], [1.83, -7.42, 7.45], [1.83, -9.54, 8.38], [3.66, -8.48, 9.06], [1.83, -9.54, 10.58], [3.66, -8.48, 11.35], [1.83, -7.42, 12.09], [3.67, -8.48, 13.6], [1.84, -7.43, 14.34], [1.85, -9.54, 15.15], [1.85, -7.5, 16.6], [1.93, -9.56, 17.5], [3.8, -10.45, 18.35], [-0.01, -4.24, 7.45], [-0.01, -6.36, 8.38], [1.82, -5.3, 9.06], [-0.01, -6.36, 10.58], [1.83, -5.3, 11.35], [-0.01, -4.24, 12.09], [1.83, -5.29, 13.61], [-0.02, -4.22, 14.34], [0.0, -6.34, 15.1], [-0.1, -4.17, 16.6], [-0.03, -6.29, 17.33], [1.8, -5.3, 16.71], [9.17, -7.42, 7.45], [9.17, -9.54, 8.38], [-0.01, -2.12, 9.06], [9.17, -9.54, 10.58], [-0.01, -2.12, 11.35], [9.17, -7.42, 12.09], [0.01, -2.11, 13.62], [9.17, -7.44, 14.36], [-1.83, -3.18, 15.16], [9.2, -7.43, 16.63], [9.18, -9.53, 17.56], [0.14, -2.07, 18.14], [5.5, -7.42, 7.45], [5.5, -9.54, 8.38], [7.33, -8.48, 9.06], [5.5, -9.54, 10.58], [7.33, -8.48, 11.35], [5.5, -7.42, 12.09], [7.33, -8.48, 13.61], [5.49, -7.41, 14.32], [5.54, -9.54, 15.05], [5.39, -7.39, 16.59], [5.56, -9.59, 17.27], [7.37, -8.48, 16.66], [3.66, -4.24, 7.45], [3.66, -6.36, 8.38], [5.49, -5.3, 9.06], [3.66, -6.36, 10.58], [5.5, -5.3, 11.35], [3.66, -4.24, 12.09], [5.51, -5.29, 13.6], [3.69, -4.23, 14.3], [3.65, -6.34, 15.05], [3.79, -4.22, 16.54], [3.65, -6.24, 17.27], [5.46, -5.15, 18.06], [1.83, -1.06, 7.45], [1.83, -3.18, 8.38], [3.66, -2.12, 9.06], [1.83, -3.18, 10.58], [3.66, -2.12, 11.35], [1.83, -1.06, 12.09], [-1.83, -11.64, 13.61], [-3.66, -10.6, 14.36], [1.84, -3.19, 15.11], [1.76, -1.16, 16.61], [1.91, -3.24, 17.36], [-1.77, -11.57, 16.42], [5.5, -13.77, 7.45], [11.0, -6.36, 8.38], [-3.69, -8.48, 9.06], [11.0, -6.36, 10.58], [-3.68, -8.48, 11.35], [5.5, -13.78, 12.09], [-3.68, -8.49, 13.61], [5.46, -13.79, 14.29], [11.0, -6.37, 15.05], [5.36, -13.81, 16.55], [-0.02, -0.04, 17.27], [-3.66, -8.57, 16.56], [7.33, -4.24, 7.45], [7.33, -6.36, 8.38], [9.16, -5.3, 9.06], [7.33, -6.36, 10.58], [9.17, -5.3, 11.35], [7.33, -4.24, 12.09], [9.16, -5.33, 13.61], [7.36, -4.26, 14.35], [7.32, -6.38, 15.14], [7.37, -4.34, 16.61], [7.24, -6.43, 17.39], [9.09, -5.48, 18.21], [-0.01, -10.59, 7.45], [5.5, -3.18, 8.38], [1.82, -11.66, 9.06], [5.5, -3.18, 10.58], [1.83, -11.66, 11.35], [-0.01, -10.6, 12.09], [1.82, -11.66, 13.62], [-0.0, -10.57, 14.36], [0.05, -12.69, 15.06], [0.05, -10.36, 16.62], [0.06, -12.59, 17.29], [1.94, -11.61, 16.83], [-2.35, -4.58, 30.95], [0.61, -3.68, 30.32], [-0.96, -6.41, 30.18], [-0.77, -1.85, 28.29], [-2.37, -4.61, 27.86], [0.68, -3.57, 27.45], [-0.15, -5.01, 25.74], [-0.81, -1.9, 25.32], [-2.37, -4.62, 24.9], [-3.12, -6.04, 23.21], [-0.12, -4.91, 22.78], [-0.85, -1.72, 22.45], [-1.63, -3.08, 20.65], [8.85, -6.28, 20.37], [0.14, -4.78, 19.82], [-3.27, -10.41, 30.95], [-0.31, -9.5, 30.32], [3.63, -2.7, 30.18], [-1.69, -7.68, 28.29], [-3.29, -10.44, 27.86], [-0.24, -9.4, 27.45], [-1.07, -10.84, 25.74], [-1.72, -7.73, 25.32], [-3.29, -10.45, 24.9], [1.48, -2.39, 23.14], [-1.16, -10.96, 22.6], [-1.67, -7.73, 22.37], [-2.34, -9.13, 20.51], [-2.83, -5.78, 20.37], [3.68, -2.23, 19.45], [1.32, -6.7, 30.95], [4.28, -5.8, 30.32], [2.71, -8.53, 30.18], [2.9, -3.97, 28.29], [1.3, -6.73, 27.86], [4.35, -5.69, 27.45], [3.52, -7.13, 25.74], [2.86, -4.02, 25.32], [1.3, -6.74, 24.9], [0.55, -8.24, 23.21], [3.49, -7.23, 22.67], [2.89, -4.2, 22.2], [2.41, -5.56, 20.06], [1.04, -1.8, 20.3], [3.32, -7.73, 19.64], [0.4, -12.53, 30.95], [3.36, -11.62, 30.32], [7.3, -4.82, 30.18], [1.98, -9.8, 28.29], [0.38, -12.56, 27.86], [3.43, -11.52, 27.45], [2.6, -12.96, 25.74], [1.95, -9.85, 25.32], [0.38, -12.57, 24.9], [5.05, -4.49, 23.2], [2.57, -12.97, 22.78], [1.76, -10.09, 22.13], [0.34, -10.95, 19.91], [0.46, -7.98, 20.36], [2.15, -12.57, 19.9], [4.99, -8.82, 30.95], [7.95, -7.91, 30.32], [6.38, -10.65, 30.18], [6.57, -6.09, 28.29], [4.97, -8.85, 27.86], [8.02, -7.81, 27.45], [7.19, -9.25, 25.74], [6.54, -6.14, 25.32], [4.97, -8.86, 24.9], [4.03, -10.26, 23.24], [7.16, -9.21, 22.76], [6.43, -6.28, 22.3], [5.68, -7.47, 20.22], [5.22, -4.54, 20.29], [7.19, -9.18, 19.72], [4.07, -14.65, 30.95], [-3.98, -7.38, 30.32], [-0.05, -0.58, 30.18], [5.65, -11.92, 28.29], [4.06, -14.67, 27.86], [-3.91, -7.28, 27.45], [-4.74, -8.72, 25.74], [5.62, -11.97, 25.32], [4.05, -14.69, 24.9], [8.6, -6.49, 23.24], [-4.66, -8.62, 22.74], [5.68, -11.94, 22.39], [4.86, -13.23, 20.56], [4.25, -10.33, 20.42], [-4.44, -8.33, 19.63]], "relaxed_positions_A": [[-1.84, -7.42, 7.45], [-1.84, -9.54, 8.38], [-0.01, -8.48, 9.06], [-1.84, -9.54, 10.58], [-0.01, -8.48, 11.35], [-1.84, -7.42, 12.09], [-0.0, -8.46, 13.6], [-1.81, -7.41, 14.31], [-1.83, -9.52, 15.13], [-1.77, -7.39, 16.62], [-1.9, -9.51, 17.43], [0.07, -8.36, 18.16], [7.33, -10.59, 7.45], [7.33, -12.72, 8.38], [-1.85, -5.3, 9.06], [7.33, -12.72, 10.58], [-1.84, -5.3, 11.35], [7.33, -10.6, 12.09], [-1.82, -5.3, 13.59], [7.38, -10.62, 14.31], [7.32, -12.74, 15.01], [7.36, -10.67, 16.56], [7.23, -12.79, 17.15], [-2.14, -5.45, 18.15], [3.66, -10.59, 7.45], [3.66, -12.72, 8.38], [5.49, -11.66, 9.06], [3.66, -12.72, 10.58], [5.5, -11.66, 11.35], [3.66, -10.6, 12.09], [5.51, -11.66, 13.59], [3.68, -10.58, 14.29], [3.64, -12.7, 15.12], [3.77, -10.51, 16.41], [3.71, -12.68, 17.44], [5.54, -11.65, 17.64], [1.83, -7.42, 7.45], [1.83, -9.54, 8.38], [3.66, -8.48, 9.06], [1.83, -9.54, 10.58], [3.66, -8.48, 11.35], [1.83, -7.42, 12.09], [3.67, -8.48, 13.58], [1.84, -7.45, 14.31], [1.84, -9.55, 15.14], [1.82, -7.49, 16.59], [1.94, -9.54, 17.42], [3.72, -10.56, 18.32], [-0.01, -4.24, 7.45], [-0.01, -6.36, 8.38], [1.82, -5.3, 9.06], [-0.01, -6.36, 10.58], [1.83, -5.3, 11.35], [-0.01, -4.24, 12.09], [1.83, -5.29, 13.61], [-0.03, -4.21, 14.35], [0.0, -6.35, 15.1], [-0.07, -4.15, 16.62], [-0.03, -6.28, 17.33], [1.79, -5.27, 16.54], [9.17, -7.42, 7.45], [9.17, -9.54, 8.38], [-0.01, -2.12, 9.06], [9.17, -9.54, 10.58], [-0.01, -2.12, 11.35], [9.17, -7.42, 12.09], [0.0, -2.11, 13.6], [9.18, -7.44, 14.33], [-1.84, -3.18, 15.17], [9.19, -7.44, 16.65], [9.2, -9.53, 17.55], [0.17, -2.07, 18.14], [5.5, -7.42, 7.45], [5.5, -9.54, 8.38], [7.33, -8.48, 9.06], [5.5, -9.54, 10.58], [7.33, -8.48, 11.35], [5.5, -7.42, 12.09], [7.33, -8.48, 13.61], [5.47, -7.4, 14.31], [5.54, -9.53, 15.05], [5.39, -7.37, 16.6], [5.52, -9.56, 17.26], [7.34, -8.46, 16.61], [3.66, -4.24, 7.45], [3.66, -6.36, 8.38], [5.49, -5.3, 9.06], [3.66, -6.36, 10.58], [5.5, -5.3, 11.35], [3.66, -4.24, 12.09], [5.5, -5.29, 13.58], [3.7, -4.22, 14.27], [3.65, -6.34, 15.0], [3.8, -4.2, 16.55], [3.64, -6.24, 17.18], [5.42, -5.17, 18.06], [1.83, -1.06, 7.45], [1.83, -3.18, 8.38], [3.66, -2.12, 9.06], [1.83, -3.18, 10.58], [3.66, -2.12, 11.35], [1.83, -1.06, 12.09], [-1.83, -11.64, 13.6], [-3.67, -10.6, 14.32], [1.85, -3.18, 15.13], [1.78, -1.15, 16.63], [1.94, -3.24, 17.38], [-1.79, -11.58, 16.55], [5.5, -13.77, 7.45], [11.0, -6.36, 8.38], [-3.69, -8.48, 9.06], [11.0, -6.36, 10.58], [-3.68, -8.48, 11.35], [5.5, -13.78, 12.09], [-3.68, -8.48, 13.6], [5.45, -13.79, 14.28], [10.99, -6.38, 15.04], [5.35, -13.82, 16.56], [-0.03, -0.06, 17.23], [-3.7, -8.52, 16.39], [7.33, -4.24, 7.45], [7.33, -6.36, 8.38], [9.16, -5.3, 9.06], [7.33, -6.36, 10.58], [9.17, -5.3, 11.35], [7.33, -4.24, 12.09], [9.15, -5.33, 13.59], [7.35, -4.28, 14.33], [7.33, -6.38, 15.14], [7.36, -4.32, 16.59], [7.25, -6.38, 17.36], [9.13, -5.52, 18.2], [-0.01, -10.59, 7.45], [5.5, -3.18, 8.38], [1.82, -11.66, 9.06], [5.5, -3.18, 10.58], [1.83, -11.66, 11.35], [-0.01, -10.6, 12.09], [1.82, -11.66, 13.62], [-0.01, -10.54, 14.31], [0.04, -12.66, 15.08], [0.04, -10.38, 16.64], [0.06, -12.59, 17.28], [1.93, -11.61, 16.87], [-2.46, -4.61, 30.96], [0.5, -3.7, 30.34], [-1.07, -6.44, 30.19], [-0.88, -1.88, 28.3], [-2.48, -4.63, 27.87], [0.57, -3.6, 27.47], [-0.26, -5.03, 25.76], [-0.92, -1.93, 25.33], [-2.49, -4.65, 24.91], [-3.19, -6.01, 23.17], [-0.22, -4.92, 22.82], [-0.87, -1.72, 22.46], [-1.66, -3.07, 20.63], [8.76, -6.3, 20.39], [0.01, -4.72, 19.83], [-3.38, -10.44, 30.96], [-0.42, -9.53, 30.34], [3.51, -2.73, 30.19], [-1.8, -7.7, 28.3], [-3.4, -10.46, 27.87], [-0.35, -9.43, 27.47], [-1.18, -10.86, 25.76], [-1.84, -7.76, 25.33], [-3.4, -10.48, 24.91], [1.47, -2.39, 23.14], [-1.17, -10.96, 22.66], [-1.69, -7.73, 22.36], [-2.26, -9.2, 20.51], [-2.84, -5.83, 20.37], [3.82, -2.03, 19.5], [1.21, -6.73, 30.96], [4.17, -5.82, 30.34], [2.6, -8.56, 30.19], [2.79, -4.0, 28.3], [1.19, -6.75, 27.87], [4.24, -5.72, 27.47], [3.41, -7.15, 25.76], [2.75, -4.05, 25.33], [1.19, -6.77, 24.91], [0.51, -8.23, 23.19], [3.44, -7.25, 22.72], [2.72, -4.25, 22.12], [2.28, -5.64, 19.79], [1.09, -1.88, 20.33], [3.45, -7.73, 19.59], [0.29, -12.56, 30.96], [3.25, -11.65, 30.34], [7.19, -4.85, 30.19], [1.87, -9.82, 28.3], [0.27, -12.58, 27.87], [3.32, -11.55, 27.47], [2.49, -12.98, 25.76], [1.84, -9.88, 25.33], [0.27, -12.59, 24.91], [4.91, -4.44, 23.16], [2.44, -12.97, 22.78], [1.83, -10.03, 22.27], [0.61, -11.1, 20.06], [0.54, -8.07, 20.35], [2.14, -12.9, 19.81], [4.88, -8.85, 30.96], [7.84, -7.94, 30.34], [6.27, -10.68, 30.19], [6.46, -6.12, 28.3], [4.86, -8.87, 27.87], [7.91, -7.84, 27.47], [7.08, -9.27, 25.76], [6.42, -6.17, 25.33], [4.86, -8.89, 24.91], [4.05, -10.29, 23.22], [7.1, -9.21, 22.76], [6.32, -6.22, 22.34], [5.77, -7.49, 20.31], [5.01, -4.62, 20.25], [7.14, -9.29, 19.7], [3.96, -14.68, 30.96], [-4.09, -7.41, 30.34], [-0.16, -0.61, 30.19], [5.54, -11.94, 28.3], [3.94, -14.7, 27.87], [-4.02, -7.31, 27.47], [-4.85, -8.74, 25.76], [5.51, -12.0, 25.33], [3.94, -14.71, 24.91], [8.54, -6.47, 23.19], [-4.7, -8.65, 22.74], [5.58, -12.0, 22.36], [4.98, -13.31, 20.42], [4.12, -10.42, 20.4], [-4.29, -8.43, 19.54]], "largest_force_eV_per_A": 0.048}, "notes_on_the_results": {"warnings": ["The joined cell has rearranged, moving an atom of H in YH₂ by 2.1 Å, and another search could end elsewhere."]}, "run_times": ["structure search with the learned potential PET-MAD and D3 (234 atoms): 563 s on 16 vCPUs (AMD EPYC).", "r²SCAN+rVV10 relaxation of a slab in our DFT code, 3 runs (90 to 234 atoms): 143 to 631 s each on 16 vCPUs (Intel Xeon).", "r²SCAN+rVV10 single point of a slab in our DFT code (234 atoms): 235 s on 60 vCPUs (Intel Xeon).", "r²SCAN+rVV10 single point of a slab in our DFT code, 2 runs (90 to 144 atoms): 77 to 92 s each on 16 vCPUs (Intel Xeon)."]}